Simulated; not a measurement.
{"formula": "Lu3B5O12", "space_group": "Pmna", "property": "point defect", "of": {"defect": "Be on B's site", "site": ["B", "8i", 0.2019, 0.4677, 0.8491]}, "method": {"name": "r²SCAN supercell at one k-point, searched from several starting structures in PBEsol, corrected for its size, and set against HSE06's band edges", "program": "VASP 6.6.1, with our DFT code for the band edges and the permittivity, and pydefect 0.10.1 for the correction", "known_error": "Twenty-four acceptors' levels were 0.26 eV from measured ones on average, and mostly too deep, and localised holes were up to 0.8 eV too deep; formation energies were 0.5 eV off for Schottky and Frenkel pairs, nearly all in halides, and a like calculation of neutral oxygen vacancies was 0.8 eV off."}, "notes": ["The remaining notes are on the crystal's structure and ground state.", "The measured crystal that matches it was made under high pressure, and may be only metastable at normal pressure.", "The gap in r²SCAN is typically 20 to 30% too narrow, by our tests."], "caution": "Some of these results are doubtful; see the notes after them.", "values": {"host_band_gap_eV": 7.17, "stable_charges": [0, -1], "further_charges_may_be_stable": true, "transition_levels": [{"charges": "0/-1", "above_valence_band_eV": 1.36, "below_conduction_band_eV": 5.81, "kind": "hole localised at the defect"}], "formation_energy_with_fermi_level_at_valence_band_top_eV": {"0": 1.51, "-1": 2.87}, "formation_energy_with_fermi_level_in_mid_gap_eV": -0.72, "growth_for_these_energies": {"favours_the_defect": "most", "chemical_potentials_from_elements_at_0_K_eV": {"Be": -4.86, "B": -4.84}, "in_equilibrium_with": ["O₂ gas at 1000 K and 1 bar", "solid LuBO₃ (structure by analogy)", "solid BeO from the Materials Project"]}, "unpaired_electrons": {"0": 1, "-1": 0}, "capture_of_a_carrier": {"charge_before": 0, "captures": "electron", "zero_phonon_line_eV": 5.81, "relaxation_energy_eV": 1.24, "mean_phonon_energy_meV": 86, "huang_rhys_factor": 14.4, "classical_barrier_to_nonradiative_capture_eV": 4.22, "emission_peak_if_radiative_eV": 4.57, "emission_width_at_300_K_eV": 0.8}}, "structure": {"cell": {"a": 12.728, "b": 4.573, "c": 12.424}, "sites": [["Lu", "4e", 0.1322, 0, 0], ["Lu", "8i", 0.1354, 0.0028, 0.3064], ["B", "4f", 0.3384, 0.5, 0], ["B", "4h", 0, 0.4575, 0.3736], ["B", "4h", 0, 0.4628, 0.1492], ["B", "8i", 0.2019, 0.4677, 0.8491], ["O", "4g", 0.25, 0.66, 0.25], ["O", "4h", 0, 0.2394, 0.6398], ["O", "4h", 0, 0.242, 0.0697], ["O", "4h", 0, 0.3043, 0.2613], ["O", "8i", 0.0949, 0.3396, 0.855], ["O", "8i", 0.0959, 0.335, 0.4257], ["O", "8i", 0.2041, 0.2215, 0.1517], ["O", "8i", 0.2331, 0.3087, 0.5644]], "relaxed_in": "r²SCAN", "starting_structure": "a measured one from the Crystallography Open Database"}, "ground_state": {"method": "r²SCAN", "program": "our DFT code", "energy_above_hull_meV_per_atom": 0, "magnetic_order": "none"}, "notes_on_the_results": {"notes": ["Charges from +1 to −1 were calculated, in a supercell of 160 atoms whose images lie 9.1 Å apart. There, at one mean-value k-point, away from Γ, VASP relaxed eleven defect structures with PBEsol, and then, with r²SCAN, the best at each charge that the defect held. A relaxation stops, often at its first step in the second functional, once it is predicted to gain under 4 meV more in the first or 8 meV in the second, and that gain is counted. One that runs out of steps may have up to 50 meV left. The size correction (after Kumagai and Oba) uses a static permittivity of 9.6 to 10.1 by axis. Of three sites it is on the one that is lowest at a charge of −1, by 0.13 and 0.27 eV in PBEsol. Its other charges were started only there, and on another site its levels may differ. Of the four sites that B has, only three were calculated.", "Aligned by the mean electrostatic potential, HSE06's valence-band top lies 0.87 eV below r²SCAN's, and its conduction-band bottom 0.42 eV above r²SCAN's, whose gap is 5.88 eV with the supercell's settings. Unless it is said below, a deep level stays put while those edges move, so its depth changes by that edge's shift.", "At the level (0/−1) the hole is localised on a single O (one with 1 B and 2 Lu neighbours). Its energy is taken from the orbital that it empties, in the distorted cell with that orbital filled, since r²SCAN would spread it out, and moves with the valence-band top from r²SCAN to HSE06. It isn't known whether the defect can turn positive, since no starting structure put a second hole into the first one's distortion.", "At a charge of −1, it has 4 O at 1.56 to 1.68 Å, where B had 4 O at 1.42 to 1.54 Å. At a charge of 0 the defect has the localised hole. 70% of its orbital is on one O, with 13% on another O nearby. The first O's bond to B, of 1.41 Å, lengthens by 0.09 Å, and its 2 bonds to Lu, of 2.18 to 2.22 Å, lengthen by 0.15 Å.", "At a charge of 0 the defect can capture an electron from the conduction-band bottom, which frees 5.81 eV. The atoms then move, by 2.3 amu^½ Å in mass-weighted distance, and give 1.24 eV to phonons, so the emission peaks at 4.57 eV. Of that relaxation, 0.30 eV is the correction for the cell's size, mostly for the ions' polarisation beyond it. The motion and its forces are only those within the cell. By the forces that set off that motion, the phonons' mean energy is 86 meV, and so the Huang–Rhys factor is 14. That makes the band 0.77 eV wide at half its height in the cold, and 0.80 eV at 300 K. The two states' parabolas cross 4.2 eV up, which is the classical barrier to capture without light. Any error in HSE06's gap passes into these energies. Stiff modes rule the phonons' mean energy, so the Huang–Rhys factor is a lower bound. The electron is taken from its band's edge, though by this method it first traps itself in this crystal, by 0.30 eV, which would lower the zero-phonon line by as much. In our tests in GaN, this method's emission peaks were 0.15 to 0.9 eV too low.", "By this method a hole also traps itself in the perfect crystal, by 0.96 eV, so no more than the rest of its depth binds it to the defect.", "With the Fermi level at the valence-band top, the formation energy is 3.11 eV at a charge of +1. By these runs that charge is never stable, and in a larger cell the defect may not keep it.", "O₂ is taken as no richer than at 1000 K and 1 bar, and all else is at 0 K. With the Fermi level less than 4.30 eV below the conduction-band bottom its energy is below zero, so it would form until it had pushed the Fermi level back.", "Only the nearest neighbours are listed, so longer bonds may be left out. HSE06 often makes so wide a gap too narrow, by a few tenths of an eV or, in the widest, by over 2 eV, so levels may lie further from one edge or both than is given, and one just inside the true gap may be missed. The edges' error also passes into the formation energies of charged states, and of those with a shallow or localised carrier."]}, "run_times": {"this_property": ["Our DFT code, r²SCAN single point (80 atoms, 12 k-points): 9 s on 16 vCPUs (AMD EPYC).", "Our DFT code, HSE06 single point with band energies (80 atoms, 8 k-points, bands at 2 k-points): 5.3 min on 32 vCPUs (Intel Xeon).", "Our DFT code, r²SCAN single point with band energies (80 atoms, 32 k-points, bands at 4 k-points): 22 s on 16 vCPUs (AMD EPYC).", "Our DFT code, r²SCAN DFPT Γ-point phonons, permittivity and Born charges with their ground state (80 atoms, 12 k-points, further k-points of its own for the field's response): 4.2 min on 16 vCPUs (AMD EPYC).", "pydefect, finite-size charge corrections, 16 runs: 2 to 7 s each on 4 vCPUs, summing to 52 s.", "Its runs, timed or not, include those on the perfect crystal, and any on an element, but not those behind its hull of competing phases."]}}